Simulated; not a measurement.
{"formula": "SrZrO3", "space_group": "I4/mcm", "property": "elastic stiffness", "method": {"name": "r²SCAN, from the stresses under small strains with the atoms relaxed, at 0 K", "program": "dft", "known_error": "In our tests of r²SCAN on semiconductors and insulators without moments, the bulk modulus was typically 6% from the measured one (167 crystals), and the shear modulus 4%, mostly too high (57)."}, "notes": ["The remaining notes are on the crystal's structure and ground state.", "A real form can lie above another if it is made at high pressure or temperature. DFT can also misrank two forms, as r²SCAN puts rutile above anatase, and hcp Co above bcc.", "The gap in r²SCAN is typically 20 to 30% too narrow, by our tests."], "caution": "Some of these results are doubtful; see the notes after them.", "structure": {"cell": {"a": 5.771, "c": 8.358}, "sites": [["Sr", "4b", 0, 0.5, 0.25], ["Zr", "4c", 0, 0, 0], ["O", "4a", 0, 0, 0.25], ["O", "8h", 0.192, 0.692, 0]], "relaxed_in": "r²SCAN", "starting_structure": "a calculated one from the Materials Project"}, "values": {"bulk_modulus_GPa": null, "shear_modulus_GPa": null, "young_modulus_GPa": null, "poisson_ratio": null, "elastically_stable": null, "elastic_constants_GPa": null, "density_g_per_cm3": 5.41}, "measured": ["Measured: density 5.3 g/cm³ (tetragonal perovskite, 1173 K, theoretical density)."], "ground_state": {"method": "r²SCAN", "program": "dft", "energy_above_hull_meV_per_atom": 10, "magnetic_order": "none"}, "notes_on_the_results": {"notes": ["A strain of about 1% moves atoms by up to 0.23 Å, too far for the stresses to be taken as linear in it, so there are no reliable elastic constants. The crystal is very soft along that motion, or unstable. Atoms of the site O1, counting that element's sites in the structure's order, move furthest, one of them roughly along b, under the strain ε₂ = −1%, ε₅ = +1.5% (x along a and y in the plane of a and b).", "A linear fit to the stresses all the same gives, in GPa, C₁₁ = 302, C₁₂ = 101, C₁₃ = 75.4, C₃₃ = 363, C₄₄ = 77.5, C₆₆ = 108 (atoms relaxed under strains of about 1%, x along a and y in the plane of a and b). Hill's mean of those gives a bulk modulus of 163 GPa and a shear modulus of 98.1 GPa. These numbers may be far off, and don't count as results.", "The remaining notes are on the crystal's structure and ground state.", "The crystal lies 10 meV per atom above another structure of this formula, a measured one (COD 1528398) in space group Pnma."]}, "run_times": {"this_property": ["r²SCAN relaxation in a fixed cell for the elastic constants, 2 runs (10 atoms, 5×5×5 k-mesh): 8 s (5 steps) and 52 s (12 steps) on 16 vCPUs (AMD EPYC).", "r²SCAN relaxation in a fixed cell for the elastic constants, 2 runs (10 atoms, 5×5×5 k-mesh): 15 s (5 steps) and 18 s (4 steps) on 4 vCPUs (AMD EPYC).", "Together these used 18 vCPU-minutes."]}}